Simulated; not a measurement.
{"formula": "C12I4F6", "space_group": "P2_12_12", "property": "electric field gradients and quadrupole couplings", "method": {"name": "r²SCAN+rVV10", "program": "dft", "known_error": "In our tests on 74 crystals, 83 quadrupole couplings of various elements lay typically 10% from the measured ones, and within 25% four times in five, though small ones can be far off."}, "notes": ["The gradients are for atoms at rest. Vzz is the tensor's principal value of largest size. A coupling is the size of eQVzz/h, for the isotope's tabulated quadrupole moment Q (Stone, IAEA, INDC(NDS)-0833, 2021). A site's number counts its element's sites in the structure's order.", "Spin–orbit coupling is left out, which can move the gradients at and beside I. In our tests it moved some heavy elements' by next to nothing, and Bi's in Bi₂Se₃ by over half.", "The remaining notes are on the crystal's structure and ground state.", "In a crystal of molecules, the gap in r²SCAN+rVV10 was typically 35 to 45% narrower than by G₀W₀ in our tests."], "caution": "Some of these results are doubtful; see the notes after them.", "structure": {"cell": {"a": 8.039, "b": 23.036, "c": 4.251}, "sites": [["C", "4c", 0.0163, 0.1328, 0.2772], ["C", "4c", 0.0289, 0.9696, 0.1512], ["C", "4c", 0.0672, 0.0752, 0.2768], ["C", "4c", 0.1358, 0.8543, 0.1396], ["C", "4c", 0.1822, 0.9537, 0.0229], ["C", "4c", 0.2378, 0.8966, 0.0107], ["I", "4c", 0.0358, 0.3748, 0.1934], ["I", "4c", 0.1579, 0.198, 0.4808], ["F", "4c", 0.1855, 0.7991, 0.1309], ["F", "4c", 0.2126, 0.0618, 0.4073], ["F", "4c", 0.2222, 0.495, 0.0988]], "relaxed_in": "r²SCAN+rVV10", "starting_structure": "a measured one from the Crystallography Open Database"}, "values": {"sites": {"C1": {"Vzz_1e21_V_per_m2": 2.05, "asymmetry": 0.56}, "C2": {"Vzz_1e21_V_per_m2": -0.7, "asymmetry": 0.11}, "C3": {"Vzz_1e21_V_per_m2": -3.52, "asymmetry": 0.97}, "C4": {"Vzz_1e21_V_per_m2": 3.58, "asymmetry": 0.95}, "C5": {"Vzz_1e21_V_per_m2": -3.54, "asymmetry": 0.9}, "C6": {"Vzz_1e21_V_per_m2": 1.7, "asymmetry": 0.78}, "I1": {"Vzz_1e21_V_per_m2": 128, "asymmetry": 0.11, "Vzz_axis": "towards a neighbouring C", "isotope": "127I", "quadrupole_coupling_size_MHz": 2136, "highest_NQR_line_MHz": 639}, "I2": {"Vzz_1e21_V_per_m2": 124, "asymmetry": 0.04, "Vzz_axis": "towards a neighbouring C", "isotope": "127I", "quadrupole_coupling_size_MHz": 2062, "highest_NQR_line_MHz": 618}, "F1": {"Vzz_1e21_V_per_m2": 27.8, "asymmetry": 0.22}, "F2": {"Vzz_1e21_V_per_m2": 28.0, "asymmetry": 0.18}, "F3": {"Vzz_1e21_V_per_m2": 28.0, "asymmetry": 0.2}}}, "ground_state": {"method": "r²SCAN+rVV10", "program": "dft", "energy_above_hull_meV_per_atom": 333, "magnetic_order": "none"}, "notes_on_the_results": {"notes": ["By Löwdin's projections, I1's p orbital along the axis of Vzz holds 1.02 electrons, and the two across it 1.95 each on average; I2's p orbital along the axis of Vzz holds 1.02 electrons, and the two across it 1.93 each on average. These counts move charge from anions to cations, so they compare only between sites with like neighbours, and to about 0.03 electron. In our tests such counts followed large changes of a gradient, but not always those of about 10%.", "Where the asymmetry is near 1, Vzz's sign and axis say little."]}, "run_times": {"this_property": ["r²SCAN+rVV10 single point with electric field gradients (44 atoms, 56 k-points): 50 s on 16 vCPUs (Intel Xeon).", "r²SCAN+rVV10 single point (44 atoms, 56 k-points): 86 s on 16 vCPUs (Intel Xeon).", "Together these used 36 vCPU-minutes."]}}